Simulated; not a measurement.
{"formula": "LaPd2Al2", "space_group": "P4/nmm", "property": "Bader charges", "method": {"name": "r²SCAN, with Bader's analysis of the density", "program": "our DFT code", "known_error": "In our tests on over 100 crystals, our DFT code's and VASP's mean charges of an element differed by 0.01 e in the median, and by about 0.3 e at most, in perchlorates, where our DFT code's match a calculation with all the electrons."}, "notes": ["Sites are numbered by element in the order of the structure's list, and are given only where an element's atoms differ by 0.05 e or more.", "A Bader charge is not an oxidation state: in a salt it's usually smaller, and in an alloy it also counts how the atoms share the space.", "Our own script averages the atoms' charges, and gives any maximum of the density on a bond between two like atoms of a non-metal or metalloid to those atoms.", "Electrons between the atoms, as in an electride, count as an atom's unless the density has a maximum there."], "values": {"mean_charges_e": {"La": 1.56, "Pd": -2.16, "Al": 1.38}, "charges_of_unlike_sites_e": {"Pd1": -1.71, "Pd2": -2.6, "Al1": 1.3, "Al2": 1.46}, "mean_basin_volumes_Å3": {"La": 22.1, "Pd": 28.1, "Al": 10.1}}, "structure": {"origin_choice": 2, "cell": {"a": 4.424, "c": 10.079}, "sites": [["La", "2c", 0.25, 0.25, 0.2478], ["Pd", "2a", 0.75, 0.25, 0], ["Pd", "2c", 0.25, 0.25, 0.6295], ["Al", "2b", 0.75, 0.25, 0.5], ["Al", "2c", 0.25, 0.25, 0.8795]], "relaxed_in": "r²SCAN", "starting_structure": "a calculated one from the Materials Project"}, "ground_state": {"method": "r²SCAN", "program": "our DFT code", "energy_above_hull_meV_per_atom": 0, "magnetic_order": "none"}, "run_times": {"this_property": ["Our DFT code, r²SCAN single point with Bader charges (10 atoms, 432 k-points): 26 s on 4 vCPUs (Intel Xeon)."]}}